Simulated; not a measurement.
{"formula": "Ba2Fe2As2N", "space_group": "C2/m", "property": "electric field gradients and quadrupole couplings", "method": {"name": "r²SCAN", "program": "dft", "known_error": "In our tests on 74 crystals, none a known magnet or with a U, 83 quadrupole couplings lay typically 10% from the measured ones, but small ones can be far off, and in four salts with nearly degenerate d orbitals Fe's Mössbauer splittings were mostly 1.6 to 3 times too large."}, "notes": ["The gradients are for atoms at rest. Vzz is the tensor's principal value of largest size. A coupling is the size of eQVzz/h, for the isotope's tabulated quadrupole moment Q (Stone, IAEA, INDC(NDS)-0833, 2021).", "The gradients are those of the magnetic state, whose order, uneven filling of the orbitals or slight distortion can give a site a gradient or an asymmetry that the structure's symmetry forbids. Where it makes a site's atoms differ, the largest is given. An NQR line leaves out the hyperfine field of that order, which would split it.", "The remaining notes are on the crystal's structure and ground state.", "r²SCAN's large moments can open a gap in a chalcogenide or pnictide of Fe, Co or Ni that is really a metal, as FeSe is, though a real gap may also be over twice as wide.", "r²SCAN can choose the wrong magnetic order, or give one to a crystal that really has none."], "caution": "Some of these results are doubtful; see the notes after them.", "values": {"sites": {"Ba": {"Vzz_1e21_V_per_m2": -2.12, "asymmetry": 0.95, "isotope": "137Ba", "quadrupole_coupling_size_MHz": 12.1, "highest_NQR_line_MHz": 6.89}, "Fe": {"Vzz_1e21_V_per_m2": 3.67, "asymmetry": 0.51}, "As": {"Vzz_1e21_V_per_m2": -2.04, "asymmetry": 0.89, "Vzz_axis": "at 75° to its shortest bond (to Fe)", "isotope": "75As", "quadrupole_coupling_size_MHz": 15.3, "highest_NQR_line_MHz": 8.61}, "N": {"Vzz_1e21_V_per_m2": -1.46, "asymmetry": 0.07, "isotope": "14N", "quadrupole_coupling_size_MHz": 0.721, "highest_NQR_line_MHz": 0.553}}}, "structure": {"cell": {"a": 11.738, "b": 4.122, "c": 7.592, "beta": 122.42}, "sites": [["Ba", "4i", 0.4497, 0, 0.6986], ["Fe", "4i", 0.1751, 0, 0.0641], ["As", "4i", 0.1973, 0, 0.7549], ["N", "2a", 0, 0, 0]], "relaxed_in": "r²SCAN", "starting_structure": "a calculated one from the Alexandria database"}, "ground_state": {"method": "r²SCAN", "program": "dft", "energy_above_hull_meV_per_atom": 0, "magnetic_order": "antiferromagnetic"}, "notes_on_the_results": {"notes": ["By Löwdin's projections, As's p orbital along the axis of Vzz holds 1.34 electrons, and the two across it 1.36 each on average. These counts move charge from anions to cations, so they compare only between sites with like neighbours, and to about 0.03 electron. In our tests an imbalance of under 0.2 electron followed the gradient poorly.", "Where the asymmetry is near 1, Vzz's sign and axis say little.", "The remaining notes are on the crystal's structure and ground state.", "In its magnetic order, a distortion shifts atoms by up to 0.03 Å, which is averaged out in the structure that is given."]}, "run_times": {"this_property": ["r²SCAN single point with electric field gradients (28 atoms, 72 k-points, spin-polarised): 65 s on 16 vCPUs (Intel Xeon).", "r²SCAN single point (28 atoms, 72 k-points, spin-polarised): 80 s on 16 vCPUs (AMD EPYC).", "Together these used 39 vCPU-minutes."]}}